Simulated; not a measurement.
{"formula": "Sr2BiNiO6", "space_group": "I4/m", "property": "magnetic ground state among collinear orders", "method": {"name": "r²SCAN+U (U = 2.4 eV on Ni)", "program": "dft", "known_error": "On oxides and halides with a U in our tests, it told rightly whether a magnet has a net moment or is an antiferromagnet in 158 of 184, missed measured ordered moments by 0.3 μB on average, and gave an order to 10 of 11 that really have none. Its competing phases and elements may have used any of our builds. Put on one zero, their energies agreed within 0.13 meV per atom in nine of ten, but about one magnetic run in fifty ended in another state."}, "notes": ["The moments are spins alone, and a site's is that within a sphere whose radius is about 0.4 of its atom's shortest bond.", "A label such as O2 counts that element's sites, in the structure's order.", "The values with spin–orbit coupling rest on a further run, with no atom moved and the spins started along c. All the others leave it out.", "In our tests on oxides, the gap in r²SCAN with a U missed measured ones by 0.5 eV on average, and was about as often too wide as too narrow."], "caution": "Some of these results are doubtful; see the notes after them.", "values": {"magnetic_order": "ferromagnetic", "kind_of_order_is_decided_in_this_method": true, "net_moment_μB_per_formula_unit": 1.0, "magnetisation_T": 0.09, "site_moments_μB": {"Ni": 1.07, "O2": -0.03}, "with_spin_orbit": {"sizes_of_spin_moments_μB": {"Ni": 1.07}, "net_spin_moment_μB_per_formula_unit": 1.0}, "without_it_on_the_same_k_points": {"sizes_of_spin_moments_μB": {"Ni": 1.07}, "net_spin_moment_μB_per_formula_unit": 1.0}, "list_of_orders": [{"order": "parallel spins", "energy_meV_per_magnetic_atom": 0}, {"order": "spins opposed in all of the Ni–Ni pairs at 5.52 Å and half at 5.75 Å", "energy_meV_per_magnetic_atom": 1.8}, {"order": "spins opposed in none of the Ni–Ni pairs at 5.52 Å and all at 5.75 Å", "energy_meV_per_magnetic_atom": 7.3}, {"order": "spins opposed in half of the Ni–Ni pairs at 5.52 Å and half at 5.75 Å", "energy_meV_per_magnetic_atom": 10.3}]}, "structure": {"cell": {"a": 5.524, "c": 8.447}, "sites": [["Sr", "4d", 0, 0.5, 0.25], ["Bi", "2a", 0, 0, 0], ["Ni", "2b", 0, 0, 0.5], ["O", "4e", 0, 0, 0.2448], ["O", "8h", 0.2052, 0.322, 0]], "relaxed_in": "r²SCAN+U (U = 2.4 eV on Ni)", "starting_structure": "a calculated one from the Alexandria database"}, "ground_state": {"method": "r²SCAN+U", "program": "dft", "energy_above_hull_meV_per_atom": 57}, "notes_on_the_results": {"notes": ["By their coarse meshes of k-points, the list's energies can be several meV off.", "This is the lowest state found from six collinear starts. The list's distances and energies, per Ni, are from rougher runs with fewer k-points, on the structure relaxed from parallel spins. With the full k-points, and relaxed only where that promised a gain, the best other state lies 1.9 meV per Ni higher. The gap depends on the magnetic order: on the k-points of the final runs in r²SCAN+U, an order with opposed spins at +1.9 meV per Ni has a gap about 0.5 eV wider than the given order's. The list leaves out further states, from +10.9 up.", "The electrons with a U may settle in several states, and this is the lowest that a search found in this cell. A run that starts from free atoms' orbitals, with high parallel spins, ends instead in a metal with moments of 2.0 μB. That lies 51 meV per atom above the lowest state that a search of the orbitals finds, with both on a starting guess that a learned potential had relaxed and DFT hadn't."]}}